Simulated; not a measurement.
{"formula": "Co2Ni3Pt2", "space_group": "C2/m", "property": "magnetocrystalline anisotropy and orbital moments", "method": {"name": "r²SCAN with spin–orbit coupling, in the projected form, by second variation, summed by tetrahedra, without the spins' canting", "program": "dft", "known_error": "On 20 ferromagnetic metals in our tests, given their measured structures and orders, it had the measured easy direction for 16 and the anisotropy constant within a factor of two for 10, but another order can reverse its sign. r²SCAN has no unique form for spins that can tilt. On 60 random magnets with small cells, in the DFT code but with smearing, older PAW data and coarser k-meshes, the spin–orbit part in its multicollinear form, which we trust less, differed from the projected form's by a median of 21%, and had the other sign for 6."}, "notes": ["The anisotropy field is 2K/M, the magnetic hardness is √(K/μ₀M²), and the bound on the energy product is for a coercivity as large as that field.", "With so heavy an element, second variation can be a third off a self-consistent result.", "The anisotropy is for 0 K, and includes the dipolar energy. We haven't tested the orbital moments against measurements.", "An element's sites are numbered as they come in the structure.", "The remaining notes are on the crystal's structure and ground state.", "r²SCAN puts the magnetic metals Cr, Fe and Co too low in energy beside many of their compounds, so one that has been made can seem unstable, most of all where that element is among its competing phases.", "r²SCAN can give a metal moments that are too large, or that the real one lacks, and can choose the wrong order."], "values": {"anisotropy_constant_MJ_per_m3": 5.52, "anisotropy_energy_meV_per_magnetic_atom": 0.59, "easy_axis": "[1 0 −0.44]", "hard_axis": "[103]", "direction_is_clear_of_the_k_point_error": true, "anisotropy_field_T": 14, "magnetic_hardness_parameter": 2.75, "bound_on_the_energy_product_kJ_per_m3": 182, "spin_magnetisation_T": 0.96, "orbital_moments_μB": {"spins along [1 0 −0.44]": {"Co": 0.069, "Ni1": 0.04, "Ni2": 0.042, "Pt": 0.086}, "spins along b": {"Co": 0.077, "Ni1": 0.052, "Ni2": 0.032, "Pt": 0.101}}}, "structure": {"cell": {"a": 8.092, "b": 3.654, "c": 5.832, "beta": 99.35}, "sites": [["Co", "4i", 0.149, 0, 0.4303], ["Ni", "2a", 0, 0, 0], ["Ni", "4i", 0.2878, 0, 0.855], ["Pt", "4i", 0.4267, 0, 0.2771]], "relaxed_in": "r²SCAN", "starting_structure": "a calculated one from the Alexandria database"}, "ground_state": {"method": "r²SCAN", "program": "dft", "energy_above_hull_meV_per_atom": 20, "magnetic_order": "ferromagnetic"}, "notes_on_the_results": {"notes": ["Spin–orbit coupling is added to the collinear state by second variation. In r²SCAN the spin moments within atomic spheres are Co 2.10, Ni1 0.84, Ni2 0.85, Pt 0.37 μB. The magnetic atoms are taken to be those of Co, Ni1 and Ni2.", "The easiest direction is [1 0 −0.44]. Spins along b cost 0.59 meV per magnetic atom more, and along [103], the hardest, 0.66. The barrier between the first two is K = 5.52 MJ/m³, to within about 0.18 from the k-points and how they are summed.", "In meV per magnetic atom, the energy along b less that along [1 0 −0.44] is made of +0.57 from spin–orbit coupling in second variation with smearing, +0.02 from removing the smearing and +0.00 from the dipolar fields between the atoms (without a sample's shape). Half the change in each element's spin–orbit energy is Co −0.15, Ni −0.15, Pt +0.82. That splits what two elements cause together equally between them, and would add up to the first part if second order were exact.", "Orbital moments are means over a site's atoms, projected on orthogonalised (Löwdin) atomic orbitals, in second variation, and positive where parallel to the atom's spin.", "The dipolar part is summed over the spin density of the run without spin–orbit coupling. It leaves out each atom's field on itself, taking an atom to be all the points that lie nearest to it.", "In its projected form, r²SCAN sees the spin density only along the direction that is being tested, so a tilt of the spins away from that direction has no exchange field. Symmetry lets the spins cant when they lie along some of these directions. The projected form leaves out the energy of that canting, which can exceed the whole anisotropy, and reverse its sign.", "The finest k-mesh has 3,840 points. The directions' energies are summed on it by tetrahedra, which have no smearing but converge more slowly with the k-mesh. The density, the spin and orbital moments and the elements' shares have a Gaussian smearing of 0.1 eV. The PAW data and the cutoff, of 627 eV, are the defaults of the DFT code."]}, "run_times": {"this_property": ["r²SCAN single point (7 atoms, 480 k-points, spin-polarised): 40 s on 4 vCPUs (Intel Xeon).", "NumPy and SciPy, dipolar sum over the spin density: 3 s on 4 vCPUs (Intel Xeon).", "r²SCAN single point with force-theorem magnetic anisotropy, continued from the converged state (7 atoms, 480 k-points, 3,840-point k-mesh for the non-self-consistent bands, spin-polarised): 9.0 min on 4 vCPUs (Intel Xeon).", "Together these used 39 vCPU-minutes."]}}